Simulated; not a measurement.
{"material": "Al0.67Sc0.33N with Mg on 8.33% of the cation sites and O on 8.33% of the anion sites, stress-free", "wanted": "its permittivity, stiffness and piezoelectric constants", "series": ["Wurtzites with 4 Mg on cation sites and 4 O on anion sites, in a cell of 48 formula units, stress-free: the host changes", "Al0.67Sc0.33N with n Mg on cation sites and n O on anion sites, in a cell of 48 formula units, stress-free: the number n changes", "Al0.67Sc0.33N with 4 X on cation sites and 4 O on anion sites, in a cell of 48 formula units, stress-free: the element X changes"], "method": "Plane-wave PAW DFT in our DFT code, at 0 K, in a neutral periodic cell of 48 formula units, Al28Sc16Mg4N44O4, with a smooth cutoff centred at 570 eV (510 in HSE06). Structures were searched with the learned potential PET-MAD, and relaxed on the forces of r²SCAN+rVV10. The cations are in one fixed quasi-random arrangement. Vacancies and guest anions are on the lowest sites that a search of the stress-free phase found. The cell's a and c are relaxed, and it keeps its hexagonal shape. Values in r²SCAN, PBEsol, LDA and HSE06 are each relaxed again in that functional, on its own lattice. Gaps are between the last filled and the first empty level on four k-points that include Γ, after a search for lower electronic states. Optical permittivities and Born charges are by perturbation theory, on k-points that our DFT code refines. The ions' harmonic response, the stiffness and the Berry phases are by finite differences on the k-point (¼, ¼, ¼), and in HSE06 on those four points.", "definitions": "Permittivities are relative and at fixed strain, stiffnesses are at fixed field, and piezoelectric constants are the proper ones. All are those of one domain, with no part from moving walls, hopping defects or a change of phase. Axis 3 is c, from a cation to the anion that it bonds along c, and the tensors are averaged about it. d33f = e33/C33 and e31f = e31 − e33·C13/C33 are a clamped film's, kt² = e33²/(e33² + ε₀·ε33·C33), and the sound speed is the longitudinal one at open circuit. The effective polar frequency is that at which one vibration with all the Born charges' strength would give the ions' part of the permittivity. The shifts are means along axis 3, for a field or a strain along it, and linearity is tested only there. Coordinations are Hoppe's effective ones.", "known_errors": ["Mean errors of r²SCAN+rVV10 against measurements at room temperature, with marks that were set beforehand: undoped wurtzites' stiffness, 5% on 15 values (mark 10%); undoped wurtzites' piezoelectric constants, 17% on 6 values (mark 20%); undoped wurtzites' static permittivity, 8% on 5 values (mark 15%); AlScN's stiffness, 5% on 14 values (mark 10%) and 8% on 6 changes with doping (mark 50%); AlScN's piezoelectric constants e, 10% on 11 values (mark 20%) and 22% on 2 changes with doping (mark 50%); AlScN's piezoelectric constants d, 13% on 7 values (mark 30%); d33 in wurtzite alloys other than AlScN, 57% on 4 values (mark 30%), which misses; their gain in d33, 37% on 6 changes with doping (mark 50%); AlN alloys' coupling, 36% on 7 values (mark 30%) and 65% on 2 changes with doping (mark 50%), which misses; AlN alloys' sound speed, 6% on 5 values (mark 7%) and 20% on 3 changes with doping (mark 50%); AlN alloys' static permittivity, 19% on 8 values (mark 20%); wurtzites' optical permittivity, 12% on 11 values (mark 10%) and 37% on 5 changes with doping (mark 50%), which misses.", "For AlN and its alloys alone, the sizes were off by these amounts: static permittivity −35 to +15% (9 values); constants e −13 to +24% (14 values); constants d −22 to +28% (9 values); coupling −4 to +94% (7 values); stiffness −16 to +14% (19 values); optical permittivity −6 to −3% (3 values).", "Most alloys' measured values are films' or resonators', and laboratories differ by up to about half, so that error may not all be the method's. Strained films, GaN's piezoelectric constants and hosts other than AlN, GaN and ZnO weren't checked against measurements.", "Against denser k-meshes, in three alloys, the semilocal permittivities, stiffnesses and e33 moved by 0.2% at most, and the shears' e by under 2%.", "In 8 polar cells VASP, along our DFT code's patterns of shifts, differed on average by 12.6% in the ions' part of ε33, 1.2% in e33 and 0.3% in C33.", "In 12 nitride alloys, the standard deviation between two or three quasi-random arrangements was 0 to 8% in e33, 1 to 12% in d33f and 0 to 5% in ε33."], "phases": {"wurtzite": {"static_permittivity_33": {"r²SCAN+rVV10": 14.2, "r²SCAN": 14.18, "PBEsol": 15.42, "LDA": 15.24, "HSE06": 14.15}, "static_permittivity_11": {"r²SCAN+rVV10": 9.28, "r²SCAN": 9.32, "PBEsol": 9.85, "LDA": 9.66, "HSE06": 9.1}, "optical_permittivity_33": {"r²SCAN+rVV10": 5.07, "r²SCAN": 5.05, "PBEsol": 5.58, "LDA": 5.53, "HSE06": 4.82}, "optical_permittivity_11": {"r²SCAN+rVV10": 4.86, "r²SCAN": 4.84, "PBEsol": 5.28, "LDA": 5.25, "HSE06": 4.62}, "e33_C_per_m2": {"r²SCAN+rVV10": 2.92, "r²SCAN": 2.82, "PBEsol": 3.11, "LDA": 3.27, "HSE06": 2.93}, "e31_C_per_m2": {"r²SCAN+rVV10": -0.83, "r²SCAN": -0.8, "PBEsol": -0.86, "LDA": -0.91, "HSE06": -0.82}, "e15_C_per_m2": {"r²SCAN+rVV10": -0.23, "r²SCAN": -0.22, "PBEsol": -0.23, "LDA": -0.24, "HSE06": -0.22}, "d33_pm_per_V": {"r²SCAN+rVV10": 33.8, "r²SCAN": 31.0, "PBEsol": 46.7, "LDA": 51.6, "HSE06": 34.2}, "d31_pm_per_V": {"r²SCAN+rVV10": -11.9, "r²SCAN": -10.9, "PBEsol": -16.2, "LDA": -17.9, "HSE06": -11.9}, "d15_pm_per_V": {"r²SCAN+rVV10": -2.2, "r²SCAN": -2.2, "PBEsol": -2.3, "LDA": -2.3, "HSE06": -2.1}, "d33f_pm_per_V": {"r²SCAN+rVV10": 16.28, "r²SCAN": 15.54, "PBEsol": 19.81, "LDA": 20.48, "HSE06": 16.54}, "e31f_C_per_m2": {"r²SCAN+rVV10": -2.98, "r²SCAN": -2.8, "PBEsol": -3.43, "LDA": -3.76, "HSE06": -2.98}, "thickness_coupling_kt2_percent": {"r²SCAN+rVV10": 27.4, "r²SCAN": 25.9, "PBEsol": 31.1, "LDA": 33.2, "HSE06": 27.9}, "C33_GPa": {"r²SCAN+rVV10": 179, "r²SCAN": 182, "PBEsol": 157, "LDA": 160, "HSE06": 177}, "C11_GPa": {"r²SCAN+rVV10": 294, "r²SCAN": 292, "PBEsol": 278, "LDA": 292, "HSE06": 296}, "C12_GPa": {"r²SCAN+rVV10": 151, "r²SCAN": 146, "PBEsol": 148, "LDA": 160, "HSE06": 149}, "C13_GPa": {"r²SCAN+rVV10": 132, "r²SCAN": 129, "PBEsol": 130, "LDA": 139, "HSE06": 131}, "C44_GPa": {"r²SCAN+rVV10": 103, "r²SCAN": 102, "PBEsol": 98, "LDA": 104, "HSE06": 105}, "sound_speed_along_c_km_per_s": {"r²SCAN+rVV10": 8.57, "r²SCAN": 8.57, "PBEsol": 8.23, "LDA": 8.32, "HSE06": 8.55}, "gap_eV": {"r²SCAN+rVV10": 3.44, "r²SCAN": 3.5, "PBEsol": 2.94, "LDA": 2.84, "HSE06": 4.37}, "lattice_constants_A": {"r²SCAN+rVV10": [3.292, 4.944], "r²SCAN": [3.293, 4.968], "PBEsol": [3.301, 4.915], "LDA": [3.279, 4.85], "HSE06": [3.293, 4.946]}, "what_explains_them_in_r²SCAN+rVV10": {"c_over_a": 1.502, "mean_u": 0.4028, "least_and_most_buckling_of_a_column_A": [0.29, 0.6], "volume_per_cation_site_A3": 23.2, "density_g_per_cm3": 3.359, "by_element": {"Al": {"coordination": 4.0, "bond_A": 1.905, "bader_charge_e": 2.49, "born_charge_11_33_e": [2.63, 2.72], "shift_against_N_pm_per_MV_per_cm": 0.29, "shift_against_N_pm_per_percent_of_strain": 1.22}, "Sc": {"coordination": 4.0, "bond_A": 2.074, "bader_charge_e": 1.9, "born_charge_11_33_e": [3.03, 3.3], "shift_against_N_pm_per_MV_per_cm": 0.56, "shift_against_N_pm_per_percent_of_strain": 2.44}, "Mg": {"coordination": 3.9, "bond_A": 2.048, "bader_charge_e": 1.71, "born_charge_11_33_e": [1.91, 2.13], "shift_against_N_pm_per_MV_per_cm": 0.57, "shift_against_N_pm_per_percent_of_strain": 2.09}, "N": {"coordination": 3.8, "bond_A": 1.951, "bader_charge_e": -2.29, "born_charge_11_33_e": [-2.74, -2.9]}, "O": {"coordination": 3.8, "bond_A": 2.012, "bader_charge_e": -1.56, "born_charge_11_33_e": [-2.28, -2.51], "shift_against_N_pm_per_MV_per_cm": 0.13, "shift_against_N_pm_per_percent_of_strain": 0.84}}, "largest_shear_stress_that_the_held_shape_leaves_GPa": 0.4, "vacancies'_and_guest_anions'_sites": [{"what": "O", "bonded_sites": ["Mg", "Sc", "Sc", "Sc"], "nearest_dopant_A": 2.0}, {"what": "O", "bonded_sites": ["Mg", "Sc", "Sc", "Sc"], "nearest_dopant_A": 2.0}, {"what": "O", "bonded_sites": ["Al", "Mg", "Mg", "Sc"], "nearest_dopant_A": 1.9}, {"what": "O", "bonded_sites": ["Al", "Mg", "Sc", "Sc"], "nearest_dopant_A": 2.0}], "effective_polar_frequency_11_33_per_cm": [603, 444], "ions'_part_of_the_permittivity_33": {"linear": 9.12, "between fields of ±1 MV/cm": 9.11}, "with_the_ions_clamped": {"e33_C_per_m2": -0.4, "C33_GPa": 344}, "ions'_part_of_e33_C_per_m2": {"linear": 3.32, "between strains of ±0.5%": 3.32}}}}, "changes": {"from": "AlN with Sc on 33.3% of the cation sites, stress-free", "the wurtzite phase's static permittivity along c": {"r²SCAN+rVV10": 1.27, "r²SCAN": 1.29, "PBEsol": 1.51, "LDA": 1.48, "HSE06": 1.37, "methods_agree_on_the_sign": "yes"}, "the wurtzite phase's e33, in C/m²": {"r²SCAN+rVV10": 0.4, "r²SCAN": 0.41, "PBEsol": 0.42, "LDA": 0.42, "HSE06": 0.4, "methods_agree_on_the_sign": "yes"}, "the wurtzite phase's d33 with its plane clamped, in pm/V": {"r²SCAN+rVV10": 4.22, "r²SCAN": 4.22, "PBEsol": 5.29, "LDA": 5.19, "HSE06": 4.37, "methods_agree_on_the_sign": "yes"}, "the wurtzite phase's thickness coupling kt², in %": {"r²SCAN+rVV10": 6.4, "r²SCAN": 6.6, "PBEsol": 7.1, "LDA": 6.8, "HSE06": 6.5, "methods_agree_on_the_sign": "yes"}, "the wurtzite phase's C33, in GPa": {"r²SCAN+rVV10": -30, "r²SCAN": -31, "PBEsol": -28, "LDA": -27, "HSE06": -31, "methods_agree_on_the_sign": "yes"}}, "r²SCAN+rVV10_structure_of_the_wurtzite_phase": {"cell_A": [[9.875, 0.0, 0.0], [0.0, 11.402, 0.0], [0.0, 0.0, 9.889]], "fractional_positions": {"Al": "0.9993 0.0109 0.0023; 0.1660 0.2430 0.0049; 0.9975 0.1592 0.2537; 0.9934 0.0053 0.5050; 0.1522 0.2513 0.5014; 0.9962 0.1642 0.7524; 0.1584 0.9246 0.2559; 0.9922 0.4987 0.5226; 0.9956 0.6713 0.7502; 0.1597 0.9216 0.7515; 0.3342 0.1693 0.2640; 0.5104 0.4075 0.2637; 0.5111 0.2463 0.5017; 0.3410 0.4958 0.0163; 0.5024 0.7506 0.9999; 0.5096 0.9212 0.2594; 0.5137 0.7525 0.5065; 0.5020 0.9136 0.7478; 0.8350 0.2413 0.0019; 0.6691 0.1615 0.2576; 0.6723 0.9979 0.5068; 0.8329 0.2427 0.5089; 0.6745 0.1615 0.7493; 0.8348 0.9264 0.2600; 0.6736 0.5049 0.5104; 0.8301 0.7503 0.5133; 0.6696 0.6725 0.7578; 0.8377 0.9239 0.7484", "Sc": "0.1590 0.4092 0.2296; 0.9966 0.4943 0.9662; 0.1659 0.7569 0.9957; 0.1558 0.7537 0.4954; 0.3308 0.0004 0.0056; 0.4986 0.2532 0.9986; 0.3348 0.9981 0.4843; 0.3292 0.1623 0.7334; 0.5038 0.4164 0.7363; 0.3397 0.6761 0.2434; 0.3304 0.4941 0.4750; 0.3371 0.6686 0.7441; 0.6665 0.0012 0.9924; 0.8309 0.4093 0.2592; 0.8339 0.7626 0.9867; 0.6693 0.6681 0.2439", "Mg": "0.1674 0.4093 0.7539; 0.9954 0.6709 0.2532; 0.8287 0.4074 0.7364; 0.6616 0.4980 0.9929", "N": "0.9957 0.0007 0.1958; 0.1650 0.2290 0.1985; 0.9932 0.1649 0.4438; 0.1408 0.4128 0.4451; 0.9992 0.0023 0.6948; 0.1490 0.2430 0.6893; 0.0007 0.1720 0.9472; 0.1794 0.4095 0.9805; 0.1639 0.7653 0.2090; 0.9799 0.6571 0.4616; 0.1469 0.9279 0.4441; 0.0007 0.5094 0.7181; 0.1559 0.7580 0.7122; 0.9980 0.6684 0.9437; 0.1526 0.9311 0.9431; 0.3372 0.0025 0.2274; 0.5027 0.2449 0.2145; 0.3320 0.1845 0.4580; 0.5190 0.4100 0.4594; 0.3323 0.9820 0.6974; 0.5170 0.2392 0.6929; 0.3229 0.1696 0.9446; 0.4863 0.4215 0.9415; 0.3474 0.4899 0.2195; 0.5074 0.7688 0.1906; 0.3470 0.6764 0.4602; 0.5205 0.9109 0.4490; 0.5152 0.7552 0.6967; 0.3438 0.6576 0.9655; 0.4954 0.9056 0.9381; 0.6703 0.0010 0.2058; 0.8339 0.2348 0.1943; 0.6710 0.1606 0.4491; 0.8318 0.4116 0.4721; 0.6677 0.9974 0.7016; 0.8344 0.2314 0.6953; 0.6766 0.1730 0.9401; 0.6601 0.4915 0.2044; 0.6716 0.6679 0.4542; 0.8347 0.9154 0.4523; 0.6684 0.5175 0.7000; 0.8328 0.7579 0.7091; 0.6609 0.6736 0.9510; 0.8472 0.9344 0.9373", "O": "0.9866 0.5056 0.1827; 0.3263 0.4974 0.6845; 0.8264 0.3955 0.9519; 0.8361 0.7724 0.1985"}}, "run_times": ["one phase's search with PET-MAD, and its r²SCAN+rVV10 relaxations in our DFT code, 2 runs (96 atoms): 1,594 to 3,829 s each on 8 vCPUs (Intel Xeon).", "r²SCAN+rVV10 relaxations and responses to fields and strains, for 1 phase, in our DFT code (96 atoms): 622 s on 16 vCPUs (AMD EPYC).", "the phases relaxed again in r²SCAN, in our DFT code, with steps from PET-MAD (96 atoms): 96 s on 8 vCPUs (Intel Xeon).", "r²SCAN relaxations and responses to fields and strains, for 1 phase, in our DFT code (96 atoms): 441 s on 16 vCPUs (AMD EPYC).", "the phases relaxed again in PBEsol, in our DFT code, with steps from PET-MAD (96 atoms): 47 s on 8 vCPUs (AMD EPYC).", "PBEsol relaxations and responses to fields and strains, for 1 phase, in our DFT code (96 atoms): 330 s on 16 vCPUs (AMD EPYC).", "the phases relaxed again in LDA, in our DFT code, with steps from PET-MAD (96 atoms): 34 s on 8 vCPUs (AMD EPYC).", "LDA relaxations and responses to fields and strains, for 1 phase, in our DFT code (96 atoms): 290 s on 16 vCPUs (AMD EPYC).", "HSE06 relaxations and responses to fields and strains, for 1 phase, in our DFT code (96 atoms): 3,648 s on 16 vCPUs (AMD EPYC 9R45)."]}